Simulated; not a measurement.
{"formula": "Ba4OS3", "space_group": "Pmm2", "property": "electronic permittivity and Born charges", "method": {"name": "HSE06 perturbation theory, with the ions held, on the structure from r²SCAN+rVV10", "program": "dft", "known_error": "In our tests of HSE06 on 19 crystals without moments, the electronic permittivity was typically 2% from the measured one, and at worst 35% too low."}, "notes": ["The indices and the reflectance, at normal incidence, hold well below the gap and above the vibrations, and the polarisability is by Clausius and Mossotti's relation. A single permittivity is a mean over directions, and the single index and the reflectance follow from the mean electronic permittivity. The principal indices are listed lowest first, and the birefringence is their spread.", "Tensors have x along a and y in the plane of a and b, and a Born tensor is that of the atom at its site's listed position, with a row for each direction of the field. An element's sites are numbered in the structure's order.", "The remaining notes are on the crystal's structure and ground state.", "The gap in r²SCAN+rVV10 is typically 20 to 30% too narrow, by our tests."], "caution": "Some of these results are doubtful; see the notes after them.", "structure": {"cell": {"a": 4.336, "b": 8.769, "c": 6.343}, "sites": [["Ba", "1a", 0, 0, 0], ["Ba", "1b", 0, 0.5, 0.0538], ["Ba", "2h", 0.5, 0.2233, 0.5493], ["O", "1a", 0, 0, 0.603], ["S", "1b", 0, 0.5, 0.5554], ["S", "2h", 0.5, 0.2456, 0.0562]], "relaxed_in": "r²SCAN+rVV10", "starting_structure": "a calculated one from the Open Quantum Materials Database"}, "values": {"electronic_permittivity": 4.16, "refractive_index": 2.04, "principal_refractive_indices": [2.036, 2.041, 2.042], "birefringence": 0.005, "reflectance_below_the_gap": 0.117, "electronic_polarisability_Å3_per_formula_unit": 29.5, "electronic_permittivity_tensor": [[4.15, 0, 0], [0, 4.17, 0], [0, 0, 4.17]], "born_charges_e": [{"site": "Ba1", "mean": 2.48, "tensor": [[2.52, 0, 0], [0, 2.62, 0], [0, 0, 2.31]]}, {"site": "Ba2", "mean": 2.53, "tensor": [[2.53, 0, 0], [0, 2.51, 0], [0, 0, 2.54]]}, {"site": "Ba3", "mean": 2.58, "tensor": [[2.53, 0, 0], [0, 2.57, -0.11], [0, -0.13, 2.65]]}, {"site": "O", "mean": -2.68, "tensor": [[-2.68, 0, 0], [0, -2.69, 0], [0, 0, -2.67]]}, {"site": "S1", "mean": -2.49, "tensor": [[-2.41, 0, 0], [0, -2.46, 0], [0, 0, -2.59]]}, {"site": "S2", "mean": -2.51, "tensor": [[-2.51, 0, 0], [0, -2.56, -0.1], [0, -0.09, -2.45]]}]}, "ground_state": {"method": "r²SCAN+rVV10", "program": "dft", "energy_above_hull_meV_per_atom": 87, "magnetic_order": "none"}, "notes_on_the_results": {"notes": ["Those differ slightly, which adds to the error of any difference between the runs, and can by itself fail a check.", "The field's k-mesh was a little too coarse. So HSE06's response is corrected by two thirds of the change that r²SCAN shows from that mesh to a converged one, since HSE06's electronic permittivity changed by about that share in our tests. Uncorrected, the mean electronic permittivity is 4.11.", "The structure's stability wasn't tested in HSE06. In r²SCAN+rVV10 a vibration at Γ is imaginary, at 53i cm⁻¹.", "The remaining notes are on the crystal's structure and ground state.", "The crystal's relaxation began in space group Pm with 8 atoms in the primitive cell, and ended within 0.03 Å of the higher symmetry of space group Pmm2."]}, "run_times": {"this_property": ["HSE06 single point (8 atoms, 16 k-points): 17 s on 16 vCPUs (Intel Xeon).", "HSE06 DFPT permittivity and Born charges with their ground state (8 atoms, 16 k-points): 4.8 min on 16 vCPUs (Intel Xeon).", "r²SCAN DFPT permittivity and Born charges with their ground state (8 atoms, 16 k-points): 90 s on 4 vCPUs (Intel Xeon).", "r²SCAN DFPT permittivity and Born charges with their ground state (8 atoms, 72 k-points, further k-points of its own for the field's response): 17 s on 16 vCPUs (Intel Xeon).", "Together these used 92 vCPU-minutes."]}}